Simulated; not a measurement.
{"formula": "YIr", "space_group": "Pnma", "property": "Mössbauer parameters", "of": {"nucleus": "193Ir"}, "method": {"name": "r²SCAN", "program": "dft", "known_error": "These runs use's own PAW data, which differ from the ground state's."}, "notes": ["Spin–orbit coupling is left out, which can move the gradients at and beside Ir. In our tests it moved some heavy elements' by next to nothing, and Bi's in Bi₂Se₃ by over half."], "caution": "The crystal's structure or ground state is in some doubt; see the notes after the results.", "structure": {"cell": {"a": 7.492, "b": 4.164, "c": 5.605}, "sites": [["Y", "4c", 0.1762, 0.25, 0.114], ["Ir", "4c", 0.0361, 0.25, 0.6272]], "relaxed_in": "r²SCAN", "starting_structure": "a calculated one from the Alexandria database"}, "values": {"sites": {"Ir": {"isomer_shift_mm_per_s": 1.96, "quadrupole_splitting_mm_per_s": 2.59, "Vzz_1e21_V_per_m2": 16.7, "asymmetry": 0.2, "Vzz_axis": "at 84° to its shortest bond (to Ir)"}}}, "ground_state": {"method": "r²SCAN", "program": "dft", "energy_above_hull_meV_per_atom": 74, "magnetic_order": "none"}, "notes_on_the_results": {"notes": ["The parameters are for atoms at rest. Velocities are for the γ ray of 73 keV. The splitting has the sign of eQVzz, for the ground level's tabulated quadrupole moment Q of +751 mb (Stone, IAEA, INDC(NDS)-0833, 2021).", "By Löwdin's projections in the DFT code, Ir's d orbitals hold 8.19 electrons, and dxy + dx²−y² − (dxz + dyz)/2 − dz² is −0.12, with z along the axis of Vzz. These counts move charge from anions to cations, so they compare only between sites with like neighbours, and to about 0.03 electron. A positive imbalance makes Vzz more positive, but uneven p orbitals, which aren't counted, often outweigh it.", "The isomer shift is against Ir metal, from the density at the nucleus by a straight line that is fitted to the measured shifts of 7 sites. So few sites make the known error itself unsure, and five of them are complex ions, which we calculated in salts of our own choice.", "The remaining notes are on the crystal's structure and ground state.", "Another structure of this formula, a measured one (COD 1523282) in space group Pm-3m, lies 74 meV per atom below the crystal."]}, "run_times": {"this_property": ["r²SCAN single point with electric field gradients (8 atoms, 2,288 k-points): 51 s on 4 vCPUs (Intel Xeon).", "r²SCAN single point with electric field gradients on a coarser k-mesh as a check (8 atoms, 1,056 k-points): 96 s on 4 vCPUs (Intel Xeon).", "r²SCAN single point (8 atoms, 480 k-points): 33 s on 4 vCPUs (Intel Xeon).", "Together these used 12 vCPU-minutes."]}}